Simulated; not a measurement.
{"formula": "PdCu5Ga2", "space_group": "Pbam", "property": "relaxed structure and formation energy", "method": {"name": "r²SCAN", "program": "dft", "known_error": "On alloys and other crystals with few anions or none in our tests, it missed measured formation enthalpies by 0.05 eV per atom and volumes by 1.5% on average. Its competing phases and elements may have used any of our builds. Put on one zero, their energies agreed within 0.13 meV per atom in nine of ten, but about one magnetic run in fifty ended in another state."}, "notes": ["A learned potential took the relaxation's first steps, and DFT finished it. No distortion of lower symmetry was looked for, except any that an order of spins or orbitals brings, so the crystal may be unstable against one.", "The hull is built from a list of measured and predicted phases of these elements, in the same method. Most of those were relaxed by a learned potential and then loosely by DFT, which in a few left the potential's cell as it was.", "In our tests the cohesive energies of 22 transition metals missed by 0.4 eV per atom on average, and a compound carries its elements' errors in proportion.", "The states at the Fermi level are averaged over about 0.1 eV.", "A label such as Cu1 counts that element's sites, in the structure's order.", "The formation energy is relative to fcc Pd (ferromagnetic in r²SCAN, unlike the real metal; the moments lower that metal by about 10 meV per Pd atom), fcc Cu and α-Ga.", "Our list of phases has no other structure of this formula, so none was compared."], "values": {"formation_energy_eV_per_atom": -0.186, "energy_above_hull_meV_per_atom": 34, "cohesive_energy_eV_per_atom": 3.84, "band_gap_eV": 0.0, "states_at_fermi_level_per_eV_per_atom": 0.32, "unenhanced_sommerfeld_coefficient_mJ_per_K2_per_mol_of_atoms": 0.76, "density_g_per_cm3": 9.29, "volume_Å3_per_atom": 12.6, "magnetic_order": "none", "dimensions_of_bonding": 3, "is_polar": false, "nearest_neighbours_Å": {"Cu–Cu": 2.54, "Cu–Ga": 2.55, "Pd–Ga": 2.59}, "neighbours": {"Pd": "4 Ga at 2.59 Å and 8 Cu (2 at 2.61, 2 at 2.67 and 4 at 2.68 Å) [cuboctahedron]", "Cu1": "6 Cu (2 at 2.55 and 4 at 2.62 Å), 2 Pd at 2.61 Å and 4 Ga at 2.62 Å [cuboctahedron]", "Cu2": "7 Cu at 2.54 to 2.62 Å, 4 Ga (2 at 2.57 and 2 at 2.65 Å) and 1 Pd at 2.67 Å [cuboctahedron]", "Cu3": "6 Cu (2 at 2.54, 2 at 2.61 and 2 at 2.62 Å), 4 Ga at 2.55 to 2.68 Å and 2 Pd at 2.68 Å [cuboctahedron]", "Ga": "10 Cu at 2.55 to 2.68 Å and 2 Pd at 2.59 Å [cuboctahedron]"}, "shortest_distances_of_other_pairs_Å": {"Ga–Ga": 3.65, "Pd–Pd": 3.69}, "lowest_mixture_of_other_formulas": [{"formula": "Cu5Ga", "space_group": "P-62m", "share_of_atoms": 0.75, "formation_energy_eV_per_atom": -0.075, "structure_is_by_analogy": true}, {"formula": "PdGa", "space_group": "P2_13", "share_of_atoms": 0.25, "formation_energy_eV_per_atom": -0.656, "structure_is_from": "the Materials Project"}], "energy_above_that_mixture_meV_per_atom": 34}, "structure": {"cell": {"a": 5.225, "b": 10.456, "c": 3.69}, "sites": [["Pd", "2a", 0, 0, 0], ["Cu", "2c", 0, 0.5, 0], ["Cu", "4g", 0.0094, 0.2558, 0], ["Cu", "4h", 0.2383, 0.6315, 0.5], ["Ga", "4h", 0.2443, 0.8755, 0.5]], "relaxed_in": "r²SCAN", "before_relaxation": {"source": "a calculated one from the Alexandria database", "space_group": "Pbam", "cell": {"a": 5.272, "b": 10.588, "c": 3.758}, "sites": [["Pd", "2a", 0, 0, 0], ["Cu", "2c", 0, 0.5, 0], ["Cu", "4g", 0.0107, 0.2559, 0], ["Cu", "4h", 0.2389, 0.6317, 0.5], ["Ga", "4h", 0.2437, 0.876, 0.5]]}}, "notes_on_the_results": {"notes": ["The relaxed crystal is itself among the listed phases, one from Alexandria.", "No lower state came from starting with parallel spins."]}, "run_times": {"relaxation_and_ground_state": ["The learned potential PET-MAD, first guess at the structure, which DFT may not use (16 atoms): 13 s on 4 vCPUs (AMD EPYC).", "r²SCAN single point (16 atoms, 48 k-points, spin-polarised): 3 s on one H100 GPU.", "r²SCAN single point, 2 runs (16 atoms, 180 k-points, light settings): 21 s (spin-polarised) and 36 s on 4 vCPUs.", "r²SCAN single point, 2 runs (16 atoms): 18 s (180 k-points, spin-polarised, light settings) and 20 s (420 k-points) on 16 vCPUs (AMD EPYC).", "r²SCAN relaxation, 2 runs (16 atoms): 23 s (180 k-points, 4 steps) and 31 s (420 k-points, 6 steps) on 16 vCPUs (AMD EPYC).", "r²SCAN single point with band energies (16 atoms, 216 k-points, bands at 225 k-points): 18 s on 16 vCPUs (AMD EPYC).", "Together these used 34 vCPU-minutes and 3 s of an H100."]}}